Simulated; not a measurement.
{"formula": "PdZrF6", "space_group": "Fm-3m", "property": "magnetic ground state among collinear orders", "method": {"name": "r²SCAN", "program": "dft", "known_error": "On insulators without a U in our tests, it told rightly whether a magnet has a net moment or is an antiferromagnet in 124 of 135, missed measured ordered moments by 0.4 μB on average, and gave an order to 9 of 22 that really have none. Its competing phases and elements may have used any of our builds. Put on one zero, their energies agreed within 0.13 meV per atom in nine of ten, but about one magnetic run in fifty ended in another state."}, "notes": ["The moments are spins alone, and a site's is that within a sphere whose radius is about 0.4 of its atom's shortest bond."], "caution": "Some of these results are doubtful; see the notes after them.", "structure": {"cell": {"a": 8.348}, "sites": [["Pd", "4a", 0, 0, 0], ["Zr", "4b", 0.5, 0.5, 0.5], ["F", "24e", 0.2591, 0, 0]], "relaxed_in": "r²SCAN", "starting_structure": "a calculated one from the Alexandria database"}, "values": {"magnetic_order": "antiferromagnetic", "kind_of_order_is_decided_in_this_method": true, "net_moment_μB_per_formula_unit": 0.0, "site_moments_μB": {"Pd": [1.48, -1.48], "F": [0.05, -0.05]}, "list_of_orders": [{"order": "the ground state's order (spins opposed in half of the Pd–Pd pairs at 5.90 Å)", "energy_meV_per_magnetic_atom": -12.0}, {"order": "spins opposed in 2/3 of the Pd–Pd pairs at 5.90 Å", "energy_meV_per_magnetic_atom": -1.0}, {"order": "parallel spins", "energy_meV_per_magnetic_atom": 0}, {"order": "no moments", "energy_meV_per_magnetic_atom": 1209}]}, "ground_state": {"method": "r²SCAN", "program": "dft", "energy_above_hull_meV_per_atom": 46}, "notes_on_the_results": {"notes": ["By their coarse meshes of k-points, the list's energies can be several meV off.", "Another structure of this formula, one from the Materials Project in space group R-3, lies 6 meV per atom below the crystal.", "Spins are opposed in half of the Pd–Pd pairs at 5.90 Å and in all at 8.35 Å. The spins form alternating (111) layers, 4.8 Å apart.", "This is the lowest state found from four collinear starts. The list's distances and energies, per Pd, are from rougher runs with fewer k-points, on the structure relaxed from parallel spins. With the full k-points, and relaxed only where that promised a gain, this state lies 12.0 meV per Pd below parallel spins. Relaxing this order promised next to no gain, so its structure is the one to which the parallel start relaxed. In the list, the state at +1209 is a metal.", "Without a U, the gap in r²SCAN of a compound with moments on an open d shell can be several times too narrow."]}}